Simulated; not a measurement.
{"material": "amorphous SiO₂/largely crystalline HfO₂ with an oxide layer of 50% Nb and 50% Zr", "family": "dipole layers between amorphous silica and largely crystalline hafnia", "design": {"dopant": "Nb", "codopant": "Zr", "share": 50}, "added_cations_1e14_per_cm2": {"Nb": 3.63, "Zr": 3.63}, "method": "Learned potentials made this structure. NEP89 quenched the two films, and PET-MAD relaxed them, and then, with every mass set to 25 u, melted the middle of the stack at 5000 K, held it at 3200 K for 4.5 ps, cooled it to 1400 K in 9 ps and then to 100 K, and relaxed it. r²SCAN at 500 eV (PAW, Γ point, dipole correction) then relaxed it for up to 12 steps, towards 0.12 eV/Å. Atoms tagged 0 stayed where the potentials put them, and those tagged 2 moved as one body. The undoped stacks' and crystalline oxides' values were calculated beforehand in the DFT code, with the same PAW files. A threshold shift is the vacuum step of a blank, which is the same stack with a layer of HfO₂, less this stack's.", "check_against_measurements": "This method missed its check: for six elements, differences between mean shifts were 0.32 V off, where 0.25 was allowed and predicting no change gives 0.44. That supports a large change's direction, and not its size. The other quantities are unchecked. No measured shift was compared for Nb. No measured shift was compared for Zr.", "limits": "There is no silicon channel, gate metal or fixed charge, and the layer was put at the interface by hand. The potentials have no explicit long-range electrostatics. PET-MAD's energies favour large dipoles more than r²SCAN's do, so it probably exaggerates differences between layers. The slab's free faces can set its gap. The melt's height is fixed by an assumed volume for each oxide, which the added thickness mostly repeats.", "note": "This is one small glass. Its step scatters from glass to glass by 0.6 to 1.2 V, depending on the layer, so only the mean of many is a prediction. A state's shares are as the DFT code divides it among the atoms, and another division would give other shares.", "zero_of_the_shifts": "The blank only adds HfO₂ to HfO₂, which should shift nothing, yet its vacuum step lies 0.26 ± 0.05 V from that of the stack with no layer, for an unknown cause. So the zero of these shifts is unsure by about that much, and those from the blank were mostly more negative than the measured ones. This layer's mean shift is negative from the blank and positive from the stack with no layer, so the calculation doesn't show which way it moves a threshold.", "threshold_shift_of_all_cells_V": {"mean": -0.132, "standard_error": 0.067, "cells": 126, "mean_from_the_stack_with_no_layer": 0.133}, "r2SCAN": {"vacuum_step_hafnia_less_silica_eV": -1.229, "slab_gap_eV": 3.654, "highest_filled_state_shares": {"O": 0.96, "Si": 0.0, "Hf": 0.04, "Nb": 0.0, "Zr": 0.0}, "lowest_empty_state_shares": {"O": 0.3, "Si": 0.0, "Hf": 0.05, "Nb": 0.57, "Zr": 0.07}, "threshold_shift_V": -0.625, "largest_force_left_eV_per_angstrom": 0.073, "dopants": {"Nb": {"effective_coordination_number": 4.82, "oxygen_bond_angstrom": 1.932, "share_of_its_oxygens_on_Si": 0.1, "share_of_its_oxygens_on_Hf": 0.75}, "Zr": {"effective_coordination_number": 5.8, "oxygen_bond_angstrom": 2.117, "share_of_its_oxygens_on_Si": 0.29, "share_of_its_oxygens_on_Hf": 0.67}}, "Si_O_Si_bridges": 43, "oxygens_on_one_Si": 10, "O_O_bonds": 0}, "structure_from_the_learned_potentials": {"cell_angstrom": [10.5, 10.5, 29.0], "elements": "O O O O O O O O O O Si O O Si O Si O Si Si Si O O Si O Si Si O O O O O O O O O Si Si Si Si O O O O Si Si Si Si O O O O O O Si O Si Si Si O Si Si O O O Si O O O O O O O Hf O O Hf O O O Hf Hf O Hf O Hf Hf Hf Hf O Hf O O Hf O O O Hf Hf Hf O O O O O O O O O O O O Hf Hf O Hf Hf O O O Hf O O Hf O O O O O Hf O O O O O O Hf O O Hf O O O O Hf O O O O Nb Zr Zr Nb O O O O O O O O O Zr O Zr O Nb Nb O O O", "tags": "00000010100110011001011100111000000101111111001101010010101110101011111111121122221111221121212211222221111222121122121111112121212212212211222211111111111111111111111111", "positions_angstrom": [[5.554, 1.892, 6.109], [6.562, 4.452, 5.6], [10.26, 9.547, 7.546], [0.335, 1.472, 8.665], [4.855, 10.169, 7.473], [3.696, 0.195, 5.132], [10.116, 4.047, 12.101], [0.95, 10.071, 5.219], [1.575, 8.543, 12.068], [6.982, 8.707, 7.574], [5.445, 3.518, 6.403], [6.388, 6.648, 12.463], [4.205, 0.198, 11.172], [2.313, 3.588, 6.036], [0.058, 5.784, 7.811], [3.354, 7.13, 9.25], [2.426, 6.18, 12.972], [0.138, 5.9, 6.197], [1.889, 1.726, 8.268], [2.854, 7.592, 12.268], [4.656, 7.613, 8.378], [1.838, 7.745, 8.871], [1.255, 6.158, 14.124], [7.902, 3.384, 9.206], [2.177, 0.62, 5.592], [10.296, 10.442, 8.874], [8.133, 6.026, 15.218], [1.698, 0.686, 11.773], [8.744, 1.964, 11.227], [8.821, 9.131, 5.515], [3.919, 3.954, 5.945], [5.776, 3.847, 7.993], [0.394, 7.495, 5.847], [2.238, 0.575, 7.201], [6.264, 9.827, 5.333], [5.795, 0.051, 10.899], [7.304, 8.705, 5.96], [3.042, 1.306, 11.105], [1.174, 6.203, 8.968], [1.556, 7.479, 15.043], [8.689, 0.549, 9.07], [6.453, 5.412, 10.167], [3.634, 7.368, 10.854], [3.623, 2.881, 13.45], [7.601, 5.665, 6.043], [6.919, 4.729, 8.797], [7.971, 1.833, 9.8], [7.473, 8.906, 14.487], [7.612, 5.646, 7.665], [3.56, 2.636, 11.847], [9.173, 5.46, 5.596], [10.045, 10.014, 12.884], [2.057, 3.175, 7.584], [10.387, 9.056, 6.003], [0.211, 9.707, 10.227], [5.102, 0.3, 5.989], [7.208, 5.558, 11.621], [5.566, 8.991, 8.339], [2.75, 5.608, 8.938], [0.717, 9.884, 11.774], [8.817, 3.079, 12.369], [7.103, 7.134, 5.506], [4.62, 1.817, 14.165], [1.957, 2.213, 5.17], [10.124, 5.642, 11.73], [1.336, 4.87, 5.686], [5.9, 9.321, 9.853], [8.674, 6.163, 11.272], [0.301, 9.69, 17.936], [0.583, 5.934, 10.457], [2.825, 1.65, 9.551], [6.446, 1.362, 10.204], [4.268, 1.234, 18.856], [6.417, 8.042, 17.978], [8.445, 7.538, 20.167], [1.506, 7.257, 22.335], [7.502, 3.424, 18.12], [8.391, 2.257, 20.224], [8.505, 5.891, 23.811], [10.256, 4.592, 23.44], [5.008, 2.008, 22.338], [5.008, 5.888, 23.807], [9.928, 6.378, 19.332], [7.867, 10.252, 18.902], [0.397, 2.812, 14.914], [5.306, 0.992, 15.795], [6.754, 9.84, 23.437], [6.758, 4.595, 23.438], [2.063, 9.569, 16.129], [3.56, 8.189, 15.658], [6.754, 8.368, 22.045], [6.149, 5.688, 17.033], [1.505, 2.006, 22.339], [3.599, 1.012, 16.893], [1.504, 8.697, 23.86], [8.503, 0.639, 23.815], [4.832, 6.571, 18.282], [6.754, 8.919, 19.751], [10.253, 9.842, 23.438], [3.256, 3.117, 22.054], [10.256, 3.118, 22.052], [8.502, 8.697, 23.857], [5.009, 3.448, 23.865], [4.982, 10.033, 19.747], [10.083, 1.795, 18.303], [5.403, 4.997, 19.594], [5.074, 2.562, 20.274], [5.002, 0.638, 23.81], [10.256, 8.368, 22.048], [3.255, 8.369, 22.048], [1.526, 7.596, 20.203], [8.505, 7.256, 22.333], [3.101, 8.806, 19.746], [1.434, 2.723, 16.656], [5.004, 7.256, 22.334], [3.257, 4.592, 23.44], [8.634, 6.14, 17.741], [1.506, 5.887, 23.808], [5.535, 7.116, 15.085], [7.076, 3.937, 20.034], [9.382, 3.562, 16.126], [1.392, 2.53, 20.321], [1.527, 0.747, 17.274], [0.026, 0.826, 15.564], [8.506, 3.449, 23.865], [3.596, 8.217, 17.862], [10.253, 5.839, 21.853], [0.641, 6.887, 17.666], [8.506, 2.005, 22.34], [3.14, 3.041, 18.614], [1.505, 3.446, 23.868], [3.248, 0.59, 21.854], [1.173, 4.903, 15.167], [3.256, 5.841, 21.854], [10.251, 0.59, 21.855], [3.628, 4.166, 20.118], [5.005, 8.696, 23.861], [6.753, 0.59, 21.854], [8.007, 1.364, 17.846], [4.992, 9.607, 15.372], [1.502, 0.637, 23.812], [6.757, 5.84, 21.85], [6.758, 3.119, 22.051], [3.254, 9.843, 23.438], [3.588, 6.2, 16.344], [3.981, 3.804, 16.327], [5.938, 1.381, 17.761], [7.579, 0.823, 15.901], [0.502, 8.414, 16.659], [7.392, 7.59, 16.146], [8.98, 10.497, 14.524], [5.045, 4.944, 15.375], [9.173, 2.229, 13.729], [0.507, 4.528, 18.724], [6.437, 10.019, 12.277], [6.558, 3.801, 15.443], [2.097, 2.689, 13.938], [2.489, 0.124, 19.038], [4.885, 7.541, 20.162], [3.821, 8.286, 13.401], [7.507, 4.096, 12.341], [5.932, 8.37, 13.342], [4.299, 4.362, 13.718], [2.224, 4.555, 17.193], [9.314, 8.697, 15.903], [8.001, 4.661, 16.541], [10.249, 3.053, 19.687], [10.446, 6.323, 13.175], [8.906, 4.704, 20.055], [3.054, 5.581, 18.812]]}, "structure_after_r2SCAN": {"cell_angstrom": [10.5, 10.5, 29.0], "elements": "O O O O O O O O O O Si O O Si O Si O Si Si Si O O Si O Si Si O O O O O O O O O Si Si Si Si O O O O Si Si Si Si O O O O O O Si O Si Si Si O Si Si O O O Si O O O O O O O Hf O O Hf O O O Hf Hf O Hf O Hf Hf Hf Hf O Hf O O Hf O O O Hf Hf Hf O O O O O O O O O O O O Hf Hf O Hf Hf O O O Hf O O Hf O O O O O Hf O O O O O O Hf O O Hf O O O O Hf O O O O Nb Zr Zr Nb O O O O O O O O O Zr O Zr O Nb Nb O O O", "tags": "00000010100110011001011100111000000101111111001101010010101110101011111111121122221111221121212211222221111222121122121111112121212212212211222211111111111111111111111111", "positions_angstrom": [[5.554, 1.892, 6.109], [6.562, 4.452, 5.6], [10.26, 9.547, 7.546], [0.335, 1.472, 8.665], [4.855, 10.169, 7.473], [3.696, 0.195, 5.132], [10.211, 4.181, 12.226], [0.95, 10.071, 5.219], [1.779, 8.707, 12.011], [6.982, 8.707, 7.574], [5.445, 3.518, 6.403], [6.511, 6.742, 12.441], [4.303, 0.328, 11.198], [2.313, 3.588, 6.036], [0.058, 5.784, 7.811], [3.359, 7.128, 9.22], [2.593, 6.352, 12.935], [0.138, 5.9, 6.197], [1.889, 1.726, 8.268], [3.038, 7.738, 12.206], [4.656, 7.613, 8.378], [1.845, 7.742, 8.847], [1.41, 6.414, 14.053], [7.955, 3.426, 9.147], [2.177, 0.62, 5.592], [10.296, 10.442, 8.874], [8.366, 6.305, 15.045], [1.8, 0.85, 11.746], [8.865, 2.097, 11.157], [8.821, 9.131, 5.515], [3.919, 3.954, 5.945], [5.776, 3.847, 7.993], [0.394, 7.495, 5.847], [2.238, 0.575, 7.201], [6.264, 9.827, 5.333], [5.87, 0.159, 10.839], [7.304, 8.705, 5.96], [3.153, 1.442, 11.062], [1.196, 6.199, 8.942], [1.732, 7.762, 14.918], [8.706, 0.551, 9.088], [6.501, 5.439, 10.166], [3.724, 7.41, 10.783], [3.848, 3.142, 13.29], [7.601, 5.665, 6.043], [6.919, 4.729, 8.797], [8.041, 1.895, 9.765], [7.714, 9.123, 14.357], [7.612, 5.646, 7.665], [3.702, 2.813, 11.701], [9.173, 5.46, 5.596], [10.213, 10.125, 12.826], [2.057, 3.175, 7.584], [10.387, 9.056, 6.003], [0.308, 9.756, 10.214], [5.102, 0.3, 5.989], [7.286, 5.625, 11.594], [5.566, 8.991, 8.339], [2.767, 5.606, 8.908], [0.876, 10.01, 11.722], [8.909, 3.176, 12.337], [7.103, 7.134, 5.506], [4.847, 2.078, 14.002], [1.957, 2.213, 5.17], [10.214, 5.753, 11.738], [1.336, 4.87, 5.686], [5.903, 9.386, 9.839], [8.758, 6.216, 11.246], [0.594, 10.006, 17.83], [0.651, 5.929, 10.44], [2.888, 1.662, 9.499], [6.504, 1.466, 10.14], [4.563, 1.558, 18.685], [6.679, 8.337, 17.836], [8.734, 7.891, 19.989], [1.799, 7.635, 22.159], [7.774, 3.747, 17.968], [8.667, 2.613, 20.06], [8.799, 6.27, 23.634], [10.549, 4.97, 23.263], [5.302, 2.386, 22.162], [5.302, 6.267, 23.631], [10.19, 6.707, 19.172], [8.125, 10.585, 18.717], [0.603, 3.046, 14.764], [5.561, 1.264, 15.624], [7.047, 10.219, 23.261], [7.052, 4.974, 23.262], [2.312, 9.869, 15.971], [3.785, 8.483, 15.516], [7.048, 8.746, 21.869], [6.41, 5.96, 16.884], [1.798, 2.384, 22.163], [3.874, 1.295, 16.734], [1.798, 9.075, 23.684], [8.797, 1.017, 23.638], [5.101, 6.871, 18.126], [7.033, 9.245, 19.582], [10.547, 10.221, 23.262], [3.55, 3.496, 21.877], [10.55, 3.496, 21.875], [8.796, 9.076, 23.681], [5.303, 3.826, 23.688], [5.274, 10.366, 19.574], [10.352, 2.117, 18.161], [5.653, 5.325, 19.444], [5.35, 2.9, 20.098], [5.296, 1.017, 23.633], [10.549, 8.746, 21.872], [3.549, 8.748, 21.871], [1.824, 7.948, 20.044], [8.799, 7.634, 22.156], [3.393, 9.14, 19.579], [1.672, 2.999, 16.478], [5.298, 7.635, 22.157], [3.55, 4.97, 23.264], [8.888, 6.453, 17.564], [1.8, 6.266, 23.632], [5.766, 7.397, 15.004], [7.34, 4.284, 19.864], [9.579, 3.785, 15.952], [1.71, 2.967, 20.15], [1.805, 1.048, 17.123], [0.278, 1.071, 15.441], [8.8, 3.827, 23.688], [3.868, 8.521, 17.698], [10.546, 6.218, 21.676], [0.901, 7.235, 17.542], [8.799, 2.384, 22.163], [3.427, 3.355, 18.403], [1.799, 3.824, 23.691], [3.542, 0.968, 21.677], [1.333, 5.17, 15.093], [3.549, 6.219, 21.677], [10.545, 0.968, 21.678], [3.864, 4.471, 19.923], [5.299, 9.075, 23.685], [7.046, 0.969, 21.677], [8.272, 1.688, 17.66], [5.221, 9.884, 15.182], [1.796, 1.016, 23.636], [7.051, 6.219, 21.674], [7.052, 3.497, 21.874], [3.548, 10.222, 23.262], [3.822, 6.473, 16.157], [4.232, 4.092, 16.113], [6.208, 1.734, 17.584], [7.79, 1.074, 15.76], [0.746, 8.745, 16.532], [7.672, 7.854, 16.047], [9.18, 10.717, 14.427], [5.291, 5.244, 15.174], [9.291, 2.312, 13.665], [0.751, 4.851, 18.517], [6.614, 10.185, 12.179], [6.806, 4.095, 15.281], [2.327, 3.003, 13.815], [2.78, 0.459, 18.89], [5.172, 7.878, 19.995], [4.047, 8.447, 13.279], [7.59, 4.163, 12.304], [6.164, 8.544, 13.247], [4.568, 4.61, 13.518], [2.493, 4.832, 17.005], [9.515, 9.008, 15.86], [8.242, 4.948, 16.374], [10.52, 3.396, 19.516], [10.595, 6.548, 13.1], [9.176, 5.045, 19.894], [3.309, 5.889, 18.629]]}, "run_times": ["melt and quench of 2 cells with the learned potential PET-MAD, 64 runs (170 atoms): 2,002 to 7,638 s each on 4 vCPUs (AMD EPYC, Intel Xeon).", "r²SCAN relaxation, 128 runs (170 atoms): 120 to 1,322 s each on 16 vCPUs (AMD EPYC, Intel Xeon).", "HSE06 single point, 4 runs (170 atoms): 693 to 792 s each on 16 vCPUs (AMD EPYC)."]}